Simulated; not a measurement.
{"formula": "Ga4SnO8", "space_group": "C2/m", "property": "pair of antisites", "of": {"defect": "Ga and Sn on each other's sites", "charge": 0}, "method": {"name": "r²SCAN supercell, relaxed in a fixed cell", "program": "dft", "known_error": "It wasn't checked against measurement; in our tests larger cells changed it by up to 0.52 eV, and may change it by more where the two atoms aren't neighbours or leave their sites."}, "notes": ["Two nearby atoms of unlike elements, from among Ga and Sn, were exchanged in a supercell of 104 atoms that repeats every 11.4 Å, and all atoms were relaxed in the fixed cell.", "Only the neutral defect was calculated, though in a crystal with a gap a charged one may cost less.", "An element's sites are numbered in the order in which the structure lists them.", "The values leave out spin–orbit coupling.", "The remaining notes are on the crystal's structure and ground state.", "The gap in r²SCAN is typically 20 to 30% too narrow, by our tests."], "values": {"energy_to_exchange_two_nearby_atoms_eV": 0.32}, "structure": {"cell": {"a": 12.133, "b": 3.093, "c": 9.591, "beta": 123.43}, "sites": [["Ga", "4i", 0.2395, 0, 0.6335], ["Ga", "4i", 0.4649, 0, 0.2932], ["Sn", "2a", 0, 0, 0], ["O", "4i", 0.1037, 0, 0.6827], ["O", "4i", 0.172, 0, 0.2278], ["O", "4i", 0.3543, 0, 0.54], ["O", "4i", 0.4372, 0, 0.0834]], "relaxed_in": "r²SCAN", "starting_structure": "a calculated one from the Open Quantum Materials Database"}, "ground_state": {"method": "r²SCAN", "program": "dft", "energy_above_hull_meV_per_atom": 10, "magnetic_order": "none"}, "notes_on_the_results": {"notes": ["The cheapest pair is Ga1–Sn (3.53 Å), whose exchange takes 0.32 eV.", "The mean distance to the atoms that were nearest to each site goes from 2.00 to 2.07 Å with Sn on Ga1's site (6 O) and from 2.06 to 1.99 Å with Ga on Sn's site (6 O).", "The crystal's gap in r²SCAN is 2.91 eV, and the swap leaves no level deep in it, and no free electrons or holes. Its filled levels lie up to about 0.2 eV above the valence band.", "A learned potential (PET-OMat) gave DFT its first guess, and found no other low minimum by pushing the atoms around this pair, leaving aside any in which it goes back. A further pair was relaxed only with that potential, which puts Ga2–Sn (3.44 Å) higher, though it can misrank them."]}, "run_times": {"this_property": ["The learned potential PET-OMat, relaxations of a supercell with an antisite pair (104 atoms, 2 defect positions): 60 s on 16 vCPUs (AMD EPYC).", "r²SCAN relaxation in a fixed cell, 2 runs (104 atoms, 6 k-points): 45 s (4 steps) and 57 s (6 steps) on 16 vCPUs (AMD EPYC).", "r²SCAN single point, 3 runs (104 atoms): from 59 s (6 k-points, spin-polarised) to 72 s (16 k-points) on 16 vCPUs, summing to 3.2 min.", "r²SCAN single point, 2 runs (13 atoms): 5 s (48 k-points) and 65 s (128 k-points) on 4 vCPUs (AMD EPYC).", "Together these used 99 vCPU-minutes.", "Its runs, timed or not, include those on the perfect crystal."]}}